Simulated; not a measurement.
{"formula": "MnTi3(PO4)6", "space_group": "R3", "property": "plasma frequency and Fermi velocity", "method": {"name": "r²SCAN+U (U = 1.7 eV on Mn and 1.4 eV on Ti)", "program": "The DFT code and BoltzTraP2 26.3.1", "known_error": "In our tests on 28 metals, its plasma frequencies missed the measured ones by 13% in the median and were mostly too high, most of all in the magnets Fe and FeSn, at 1.7 and 2.6 times the measured."}, "notes": ["BoltzTraP2 interpolated the bands from 666 irreducible k-points. The sums over the Fermi surface are at 300 K, without spin–orbit coupling, averaged over magnetic domains. The plasma frequency is Drude's, unscreened. All electrons are taken to have one mean free path λ, which isn't calculated. Correlations that make electrons heavier are left out.", "These figures depend on the U, and this method can leave a real Mott insulator metallic.", "These are the figures of the magnetic order that is given, and can change much with that order.", "The remaining notes are on the crystal's structure and ground state.", "r²SCAN+U can choose the wrong magnetic order, or give one to a crystal that really has none."], "caution": "The crystal's structure or ground state is in some doubt; see the notes after the results.", "values": {"plasma_frequency_eV": 0.28, "rms_fermi_velocity_1e5_m_per_s": 0.46, "resistivity_times_mean_free_path_1e-16_ohm_m2": 313, "lowest_plasma_frequency_eV": 0.27, "highest_plasma_frequency_eV": 0.28, "resistivity_times_mean_free_path_along_best_axis_1e-16_ohm_m2": 305, "resistivity_times_mean_free_path_along_worst_axis_1e-16_ohm_m2": 329, "spin_polarisation_of_current_percent": -99}, "structure": {"cell": {"a": 8.403, "c": 21.808}, "sites": [["Mn", "3a", 0, 0, 0.0009], ["Ti", "3a", 0, 0, 0.2156], ["Ti", "3a", 0, 0, 0.4932], ["Ti", "3a", 0, 0, 0.7114], ["P", "9b", 0.0045, 0.281, 0.1028], ["P", "9b", 0.0092, 0.7167, 0.6041], ["O", "9b", -0.0165, 0.8023, 0.2645], ["O", "9b", 0.0204, 0.8219, 0.546], ["O", "9b", 0.0707, 0.2205, 0.7571], ["O", "9b", 0.0677, 0.2087, 0.0483], ["O", "9b", 0.1488, 0.4829, 0.1089], ["O", "9b", 0.1536, 0.4789, 0.8283], ["O", "9b", 0.1749, 0.7136, 0.3249], ["O", "9b", 0.2018, 0.7443, 0.6162]], "relaxed_in": "r²SCAN+U (U = 1.7 eV on Mn and 1.4 eV on Ti)", "starting_structure": "a calculated one from the Alexandria database"}, "ground_state": {"method": "r²SCAN+U", "program": "dft", "energy_above_hull_meV_per_atom": 74, "magnetic_order": "ferromagnetic", "kind_of_order_is_decided_in_this_method": false}, "notes_on_the_results": {"notes": ["The plasma frequency is 0.28 eV in the ab plane and 0.27 along c, with a root mean square of 0.28.", "The resistivity times λ is 305 × 10⁻¹⁶ Ω m² in the ab plane and 329 along c, with a harmonic mean of 313.", "The mean plasma frequency is 0.01 eV for the majority spin and 0.28 eV for the minority spin, which add in squares. In these sums the two spins have 0.00 and 0.18 states per eV and atom. With one relaxation time, the current's spin polarisation is 99%, in favour of the minority spin.", "The remaining notes are on the crystal's structure and ground state.", "The magnetic order is undecided, since the lowest states are too close to rank with confidence.", "A distortion to a lower symmetry strains the crystal by up to 0.3% and shifts atoms by up to 0.08 Å, which is averaged out in the structure that is given.", "The ground state's Fermi level lies about 0.2 eV below a gap of about 1.9 eV, with 2 holes between them for every 34 atoms.", "The crystal comes out as a metal with its U, which suits insulators: a U favours moments, and an order of charges or orbitals that would open a gap can be missed."]}, "run_times": {"this_property": ["r²SCAN+U single point with band energies, 6 runs (34 atoms, 6×6×6 k-mesh, spin-polarised): from 98 s (bands at 106 k-points) to 4.7 min (bands at 320 k-points) on 16 vCPUs (AMD EPYC), summing to 24 min.", "BoltzTraP2, band interpolation and Boltzmann transport, 3 runs (34 atoms): from 4 s (15 bands, 106 irreducible k-points) to 4 s (16 bands, 666 irreducible k-points) on 4 vCPUs (AMD EPYC), summing to 12 s.", "Together these used 6.5 vCPU-hours."]}}